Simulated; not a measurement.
{"formula": "NaSi3BO8", "space_group": "P-1", "property": "the elastic constants, and the bulk, shear and Young's moduli", "method": {"name": "small strains, starting from the crystal as relaxed in vdW-DF-cx", "program": "VASP 6.6.1", "run_in": "vdW-DF-cx", "as_run": ["VASP strained the relaxed crystal, in vdW-DF-cx."], "by_quantity": ["bulk modulus: vdW-DF-cx, Hill's mean"], "in_general": "The cell is strained slightly along each independent direction, its atoms are relaxed, and the elastic constants are read from the stresses, in the ground state's own method and magnetic order. The moduli are Hill's means for a dense polycrystal at 0 K. They say how a perfect crystal gives at first, and nothing of when it yields or breaks. Our DFT code, VASP or ABINIT gives the forces and stresses, and our own scripts fit the constants to them. Outside our DFT code they also relax the atoms, and they correct VASP's stress for its cutoff."}, "notes": ["VASP strained the relaxed crystal, in vdW-DF-cx."], "values": {"bulk_modulus_in_GPa": 70, "shear_modulus_in_GPa": 46, "Young's_modulus_in_GPa": 114}, "structure": {"cell": {"a": 6.85, "b": 7.216, "c": 7.483, "alpha": 115.39, "beta": 100.8, "gamma": 106.74}, "sites": [["Na", "2i", 0.1315, 0.2653, 0.2486], ["Si", "2i", 0.2092, 0.8152, 0.197], ["Si", "2i", 0.3215, 0.8032, 0.6018], ["Si", "2i", 0.3545, 0.5456, 0.8194], ["B", "2i", 0.2224, 0.1731, 0.8513], ["O", "2i", 0.0043, 0.1427, 0.8714], ["O", "2i", 0.2035, 0.7055, 0.3488], ["O", "2i", 0.2142, 0.9427, 0.7519], ["O", "2i", 0.2327, 0.6488, 0.9807], ["O", "2i", 0.2718, 0.2768, 0.7267], ["O", "2i", 0.2763, 0.5697, 0.6094], ["O", "2i", 0.3822, 0.3127, 0.0731], ["O", "2i", 0.4156, 0.0629, 0.3268]], "relaxed_in": "vdW-DF-cx", "starting_structure": "a measured one from the Crystallography Open Database"}, "notes_on_the_results": {"notes": ["Elastic constants in GPa (atoms relaxed under strains of about 1%, x along a and y in the plane of a and b): C₁₁ = 210, C₁₂ = 10.3, C₁₃ = 47.3, C₂₂ = 160, C₂₃ = 40.7, C₃₃ = 110, C₄₄ = 54.7, C₅₅ = 36.7, C₆₆ = 35.3, C₁₄ = 1.1, C₁₅ = 13.2, C₁₆ = 7.3, C₂₄ = −29.6, C₂₅ = 5.3, C₂₆ = −11.2, C₃₄ = −19.1, C₃₅ = 6.0, C₃₆ = 5.6, C₄₅ = −0.2, C₄₆ = 6.7, C₅₆ = −3.7.", "A polycrystal, by Hill's mean: bulk modulus 70.1 GPa, shear modulus 46.3 GPa, Young's modulus 114 GPa, Poisson's ratio 0.23."]}, "run_times": {"this_calculation": ["The learned potential PET-OMat, finite-difference Hessian to precondition DFT's relaxation, 13 runs (26 atoms): 13 to 16 s each on 4 vCPUs (AMD EPYC), summing to 3.2 min.", "VASP, vdW-DF-cx relaxation in a fixed cell for the elastic constants, 13 runs (26 atoms, 64 k-points): from 5.4 min (3 steps) to 10 min (4 steps) on 32 vCPUs, summing to 93 min.", "Together these used 50 vCPU-hours."]}}